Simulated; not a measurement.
{"formula": "SrSc2Se4", "space_group": "Pnma", "property": "band gap", "method": {"name": "HSE06, without phonons or spin–orbit coupling, but for the values that name the coupling", "program": "dft", "known_error": "In our tests on 150 semiconductors to which it gave 1 to 4 eV, HSE06 missed the measured gap by 0.3 eV on average, and was up to about 1 eV too narrow in ionic ones."}, "notes": ["In our tests on 16 gaps under 4 eV, HSE06 with the coupling was 0.2 eV narrower than measured on average, and it can be 1 eV narrower in an ionic crystal."], "values": {"band_gap_eV": 1.8, "gap_type": "direct", "valence_top_at": "Γ", "conduction_bottom_at": "Γ", "least_direct_gap_eV": 1.8, "band_gap_with_spin_orbit_eV": 1.72}, "structure": {"cell": {"a": 12.181, "b": 3.941, "c": 14.275}, "sites": [["Sr", "4c", 0.238, 0.25, 0.1691], ["Sc", "4c", 0.0574, 0.25, 0.3901], ["Sc", "4c", 0.0819, 0.25, 0.9031], ["Se", "4c", 0.0899, 0.25, 0.5747], ["Se", "4c", 0.2969, 0.25, 0.8406], ["Se", "4c", 0.3759, 0.25, 0.5287], ["Se", "4c", 0.4709, 0.25, 0.2846]], "relaxed_in": "r²SCAN+rVV10", "starting_structure": "a calculated one from the Alexandria database"}, "ground_state": {"method": "r²SCAN+rVV10", "program": "dft", "energy_above_hull_meV_per_atom": 0, "band_gap_eV": 1.29, "magnetic_order": "none"}, "notes_on_the_results": {"notes": ["The gap with spin–orbit coupling is HSE06's, less the 0.08 eV that the coupling takes from the gap in r²SCAN on this structure."]}, "run_times": {"this_property": ["HSE06 single point with band energies (28 atoms, 12 k-points, bands at 4 k-points): 41 s on 32 vCPUs (AMD EPYC).", "r²SCAN single point (28 atoms, 12 k-points): 22 s on 4 vCPUs (AMD EPYC).", "r²SCAN single point (28 atoms, 56 k-points): 16 s on 16 vCPUs (AMD EPYC).", "r²SCAN single point with band energies (28 atoms, 12 k-points, bands at 64 k-points): 33 s on 16 vCPUs (AMD EPYC).", "r²SCAN single point with band energies (28 atoms, 12 k-points, bands at 5 k-points): 27 s on 4 vCPUs (AMD EPYC).", "r²SCAN+SOC single point with band energies (28 atoms, 12 k-points, with a search for the band edges over many further k-points): 66 s on 16 vCPUs (AMD EPYC).", "Together these used 56 vCPU-minutes.", "Of these, the runs added for a study of the band edges with spin–orbit coupling (methods run: r²SCAN, r²SCAN+SOC) used 34 vCPU-minutes.", "A calculation may also rest on runs that weren't added for it."]}}